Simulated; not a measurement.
{"formula": "RhSnF6", "space_group": "P-1", "property": "Mössbauer parameters", "of": {"nucleus": "119Sn"}, "method": {"name": "r²SCAN", "program": "dft", "known_error": "In our tests its isomer shifts missed 27 measured ones by 0.12 mm/s on average, and its splittings were typically a quarter off, and too large for tin(II)."}, "notes": ["The parameters are for atoms at rest. Velocities are for the γ ray of 23.87 keV. The splitting has the sign of eQVzz, for the excited level's tabulated quadrupole moment Q of −132 mb (Stone, IAEA, INDC(NDS)-0833, 2021).", "The hyperfine field rests on the calculated magnetic order, leaves out its orbital and dipolar parts, and isn't given as a value. At Sb in Pd₂MnSb it was 15% too large (Phys. Rev. C 13, OSTI 7362589).", "The isomer shift is against CaSnO₃ or SnO₂, from the density at the nucleus by a straight line that is fitted to the measured shifts of 27 sites. How well it ranks similar crystals hasn't been tested.", "Spin–orbit coupling is left out, which can move the gradients at and beside Sn. In our tests it moved some heavy elements' by next to nothing, and Bi's in Bi₂Se₃ by over half.", "The gradients are those of the magnetic state, whose order, uneven filling of the orbitals or slight distortion can give a site a gradient or an asymmetry that the structure's symmetry forbids.", "The remaining notes are on the crystal's structure and ground state.", "The magnetic orders were compared without spin–orbit coupling, which is strong on Rh, and can change which is lowest.", "r²SCAN can choose the wrong magnetic order, or give one to a crystal that really has none."], "caution": "The crystal's structure or ground state is in some doubt; see the notes after the results.", "structure": {"cell": {"a": 5.062, "b": 5.143, "c": 5.526, "alpha": 64.27, "beta": 89.51, "gamma": 61.48}, "sites": [["Rh", "1a", 0, 0, 0], ["Sn", "1f", 0.5, 0, 0.5], ["F", "2i", 0.1121, 0.143, 0.2566], ["F", "2i", 0.2493, 0.1573, 0.7436], ["F", "2i", 0.4301, 0.45, 0.2736]], "relaxed_in": "r²SCAN", "starting_structure": "a calculated one from the Alexandria database"}, "values": {"sites": {"Sn": {"isomer_shift_mm_per_s": -0.19, "quadrupole_splitting_mm_per_s": 0.87, "Vzz_1e21_V_per_m2": -10.4, "asymmetry": 0.08, "Vzz_axis": "towards a neighbouring F", "contact_hyperfine_field_T": null}}}, "ground_state": {"method": "r²SCAN", "program": "dft", "energy_above_hull_meV_per_atom": 53, "magnetic_order": "ferromagnetic", "kind_of_order_is_decided_in_this_method": false}, "notes_on_the_results": {"notes": ["At Sn the calculation gives a contact hyperfine field of +21.9 T, counted as positive along the crystal's net spin moment.", "By Löwdin's projections, Sn's valence shell holds 0.73 s and 1.18 p electrons, of which the p orbital along the axis of Vzz holds 0.40 electrons, and the two across it 0.39 each on average. These counts move charge from anions to cations, so they compare only between sites with like neighbours, and to about 0.03 electron. In our tests an imbalance of under 0.2 electron followed the gradient poorly. In a few test crystals an s electron was worth about +3.6 mm/s of shift, and a p electron −0.4.", "The remaining notes are on the crystal's structure and ground state.", "The magnetic order is undecided, since the lowest states are too close to rank with confidence.", "The gap depends on the order: in r²SCAN and on the same k-points, another state, with opposed spins and no net moment, has a gap that is 0.20 eV wider.", "Without a U, the gap in r²SCAN of a compound with moments on an open d shell can be several times too narrow."]}, "run_times": {"this_property": ["r²SCAN single point with electric field gradients (8 atoms, 392 k-points, spin-polarised): 26 s on 16 vCPUs (AMD EPYC).", "r²SCAN single point (8 atoms, 392 k-points, spin-polarised): 32 s on 16 vCPUs (AMD EPYC).", "Together these used 15 vCPU-minutes."]}}